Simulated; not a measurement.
{"formula": "HoMoB4", "space_group": "Pbam", "property": "point defect", "of": {"defect": "B vacancy", "site": ["B", "4h", 0.2132, 0.8139, 0.5]}, "method": {"name": "DD-RSH-CAM supercell at one k-point, with the atoms held where r²SCAN left them after a search in PBEsol, and corrected for its size", "program": "VASP 6.6.1, with our DFT code for the band gap and the permittivities, our DFT code for the step to the valence-band top, and pydefect 0.10.1 for the correction", "known_error": "This sort of defect wasn't checked systematically, but donors' levels deeper than 0.1 eV were 0.4 eV from measured ones on average, and anion vacancies' 0.2 eV. Any check of this hybrid's levels against measurement, here or in the notes, used r²SCAN's step from the supercell's highest filled level to the valence-band top. None was repeated with the hybrid's own step, which is used here. That step is calculated in our DFT code, and is taken to be the same in VASP."}, "notes": ["The remaining notes are on the crystal's structure and ground state.", "Ho is calculated as trivalent, with its 4f electrons held in the core, so their moment and levels are left out. Its PAW file is pslibrary's, regenerated with an added f projector that was set by agreement with VASP.", "In an intermetallic compound, boride, carbide or silicide of a transition metal, the gap in r²SCAN can be too wide as well as too narrow."], "structure": {"cell": {"a": 6.003, "b": 11.597, "c": 3.609}, "sites": [["Ho", "4g", 0.1274, 0.1494, 0], ["Mo", "4g", 0.129, 0.4168, 0], ["B", "4h", 0.0238, 0.6937, 0.5], ["B", "4h", 0.1142, 0.5476, 0.5], ["B", "4h", 0.1333, 0.9682, 0.5], ["B", "4h", 0.2132, 0.8139, 0.5]], "relaxed_in": "r²SCAN", "starting_structure": "a calculated one from the Materials Project"}, "values": {"host_band_gap_eV": 0.37, "stable_charges": [1, 0], "transition_levels": [{"charges": "+1/0", "above_valence_band_eV": 0.13, "below_conduction_band_eV": 0.24}]}, "ground_state": {"method": "r²SCAN", "program": "our DFT code", "energy_above_hull_meV_per_atom": 0, "magnetic_order_without_4f_moments": "none"}, "notes_on_the_results": {"notes": ["Charges from +3 to −1 were calculated, in a supercell of 96 atoms whose images lie 9.4 Å apart. There, at one mean-value k-point, away from Γ, VASP relaxed 15 defect structures with PBEsol, and then, with r²SCAN, the best at each charge that the defect held. A relaxation stops, often at its first step in the second functional, once it is predicted to gain under 4 meV more in the first or 8 meV in the second, and that gain is counted. One that runs out of steps may have up to 50 meV left. The size correction (after Kumagai and Oba) uses a static permittivity of 29 to 35 by axis, from our DFT code's perturbation theory with r²SCAN. That functional gives this crystal a direct gap of only 0.46 eV, so the permittivity is a rough one, from a coarse k-mesh that avoids the points of high symmetry. Of three sites it is on the one that is lowest at a charge of +1, by 0.59 and 0.83 eV in PBEsol. Its other charges were started only there, and on another site its levels may differ. Of the four sites that B has, only three were calculated.", "VASP then ran DD-RSH-CAM on two of the defect's structures and on the perfect cell, with the atoms held. Those are the states that were stable in r²SCAN or might become so, and the hybrid hasn't tested any other charge. The valence-band top is the perfect cell's highest level, moved by DD-RSH-CAM's own step from its k-point to the true top, and the gap of 0.4 eV is DD-RSH-CAM's by our DFT code. The 4f electrons of Ho are held in the core, so any band edge, level or trapping that they would bring is left out. The step from the perfect cell's highest filled level to the valence-band top is 0.46 eV, by two DD-RSH-CAM runs in our DFT code on r²SCAN's structures: the perfect supercell at its one k-point, and the crystal's own cell on a k-mesh. Having only one k-point shifts that level, usually downwards through the exact exchange, and counting the step from it cancels that error. DD-RSH-CAM's share of exact exchange falls from 100% at short range to 3% at long range, which is the inverse of the crystal's electronic permittivity, and is half way between at 0.3 Å. Where a band edge is made of d levels whose shell isn't full, DD-RSH-CAM's gap can be far too wide: by 1 to 3 eV in the monoxides from MnO to NiO (Liu et al., 2020, J. Phys.: Condens. Matter 32, 015502). In our tests it is 0.7 eV too wide in TiO₂, whose shell is empty, and in LiCoO₂, whose cobalt has no moment, it is 6.5 eV where HSE06 gives 4.2.", "As the Fermi level rises through the gap, the defect's charge goes from +1 to 0. (+1/0) lies 0.13 eV above the valence-band top and 0.24 eV below the conduction-band bottom. No negative state was found to be stable in the gap.", "Counting from the valence-band top, the study from r²SCAN's energies, in HSE06's gap of 0.5 eV, has (+1/0) at 0.27 eV. That puts (+1/0) 0.24 eV below HSE06's conduction-band bottom.", "At a charge of +1, its 3 nearest B (at first 1.80 to 1.87 Å away) move about 0.2 Å outwards. At a charge of 0, with one unpaired electron, its 3 nearest B (at first 1.80 to 1.87 Å away) move about 0.2 Å outwards."]}, "run_times": {"this_property": ["Our DFT code, r²SCAN DFPT permittivity and Born charges with their ground state, 2 runs (24 atoms): 70 s (30 k-points) and 6.8 min (162 k-points, 320-point k-mesh for the field's response in a reduced basis) on 16 vCPUs (AMD EPYC).", "Our DFT code, RPA@r²SCAN dielectric matrix at one q-point with its ground state (24 atoms, 4 k-points, 1,048 empty bands, 150 eV screening cutoff): 54 s on 16 vCPUs (Intel Xeon).", "Our DFT code, DD-RSH-CAM single point (24 atoms, 64 k-points): 94 s on 16 vCPUs (AMD EPYC).", "Our DFT code, DD-RSH-CAM's screened stand-in single point with band energies (24 atoms, 64 k-points, bands at 6 k-points): 7.2 min on 16 vCPUs (Intel Xeon).", "Our DFT code, r²SCAN single point (24 atoms, 32 k-points): 18 s on 4 vCPUs (Intel Xeon).", "Our DFT code, HSE06 single point with band energies (24 atoms, 64 k-points, bands at 6 k-points): 5.6 min on 16 vCPUs (Intel Xeon).", "Our DFT code, r²SCAN single point with band energies (24 atoms, 72 k-points, bands at 4 k-points): 20 s on 4 vCPUs (Intel Xeon).", "Our DFT code, r²SCAN DFPT Γ-point phonons with their ground state (24 atoms, 30 k-points): 23 min on 16 vCPUs (Intel Xeon).", "pydefect, finite-size charge corrections, 16 runs: 2 to 4 s each on 4 vCPUs, summing to 43 s.", "Our DFT code, DD-RSH-CAM single point of the perfect supercell for the step to the valence-band top (96 atoms, 1 k-point): 51 s on 16 vCPUs (Intel Xeon).", "Our DFT code, DD-RSH-CAM single point with band edges for the step to the valence-band top (24 atoms, 84 k-points): 90 s on 16 vCPUs (Intel Xeon).", "Its runs, timed or not, include those on the perfect crystal, and the semilocal search for the defect's structures."]}}